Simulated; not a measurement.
{"formula": "CsLuMnO3", "space_group": "Cmcm", "property": "band gap", "method": {"name": "HSE06, without phonons or spin–orbit coupling", "program": "dft", "known_error": "In our tests on 44 magnetic insulators of 3d metals, HSE06 missed the measured gap, mostly an edge of absorption, by 0.7 eV on average, and was usually too wide."}, "notes": ["Whether the gap is direct is judged in the zone of the magnetic cell, which is twice as large as the crystal's primitive cell and folds its bands.", "Excitations within a partly filled d shell can absorb light far below this gap.", "The remaining notes are on the crystal's structure and ground state.", "r²SCAN+U can choose the wrong magnetic order, or give one to a crystal that really has none."], "structure": {"cell": {"a": 3.498, "b": 14.212, "c": 9.012}, "sites": [["Cs", "4c", 0, 0.3004, 0.25], ["Lu", "4a", 0, 0, 0], ["Mn", "4c", 0, 0.5756, 0.25], ["O", "4c", 0, 0.9865, 0.25], ["O", "8f", 0, 0.4022, 0.5365]], "relaxed_in": "r²SCAN+U (U = 1.7 eV on Mn)", "starting_structure": "a calculated one from the Open Quantum Materials Database"}, "values": {"band_gap_eV": 2.96, "gap_type": "indirect", "least_direct_gap_eV": 3.24, "sizes_of_the_largest_moments_within_atomic_spheres_μB": {"Mn": 3.81}}, "ground_state": {"method": "r²SCAN+U", "program": "dft", "energy_above_hull_meV_per_atom": 54, "band_gap_eV": 2.25, "magnetic_order": "antiferromagnetic"}, "run_times": {"this_property": ["HSE06 single point with band energies (24 atoms, 20 k-points, bands at 7 k-points, spin-polarised): 82 s on 16 vCPUs (Intel Xeon)."]}}